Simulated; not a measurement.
{"formula": "K5AuP2", "space_group": "P6_3/mmc", "property": "point defect", "of": {"defect": "S on P's site"}, "method": {"name": "HSE06 supercell at one k-point, with the atoms held where r²SCAN+rVV10 left them after a search in PBEsol, and corrected for its size", "program": "VASP 6.6.1, with our DFT code for the band gap and the permittivities, and pydefect 0.10.1 for the correction"}, "notes": ["Charges from +1 to −3 were calculated, in a supercell of 48 atoms whose images lie 9.7 Å apart. There, at one mean-value k-point, away from Γ, VASP relaxed 20 defect structures with PBEsol, and then, with r²SCAN+rVV10, the best at each charge that the defect held. A relaxation stops, often at its first step in the second functional, once it is predicted to gain under 4 meV more in the first or 8 meV in the second, and that gain is counted. One that runs out of steps may have up to 50 meV left. The size correction (after Kumagai and Oba) uses a static permittivity of 7.5 to 19.8 by axis.", "Only the nearest neighbours are listed, so longer bonds may be left out.", "A shallow level's depth isn't the hybrid's own, since the model takes its mass and permittivity from the study in r²SCAN."], "caution": "Some of these results are doubtful; see the notes after them.", "values": {"host_band_gap_eV": 1.23, "stable_charges": [1, 0], "transition_levels": [{"charges": "+1/0", "above_valence_band_eV": 1.19, "below_conduction_band_eV": 0.04, "kind": "shallow donor"}]}, "structure": {"cell": {"a": 5.597, "c": 18.645}, "sites": [["K", "2c", "1/3", "2/3", 0.25], ["K", "4e", 0, 0, 0.1466], ["K", "4f", "1/3", "2/3", 0.049], ["Au", "2d", "1/3", "2/3", 0.75], ["P", "4f", "1/3", "2/3", 0.6221]], "relaxed_in": "r²SCAN+rVV10", "starting_structure": "a measured one from the Crystallography Open Database"}, "ground_state": {"method": "r²SCAN+rVV10", "program": "our DFT code", "energy_above_hull_meV_per_atom": 0, "magnetic_order": "none"}, "notes_on_the_results": {"notes": ["VASP then ran HSE06 on two of the defect's structures and on the perfect cell, with the atoms held. Those are the states that were stable in r²SCAN or might become so, and the hybrid hasn't tested any other charge. The valence-band top is the perfect cell's highest level, moved by r²SCAN's step from its k-point to the true top, and the gap of 1.2 eV is HSE06's by our DFT code. These values leave out spin–orbit coupling, which hardly changes the ground state's gap.", "As the Fermi level rises through the gap, the defect's charge goes from +1 to 0. (+1/0) is shallow: no deeper state of its electron was found, and a hydrogen-like model with a calculated band mass of 0.32 free-electron masses binds it by roughly 0.041 eV. No negative state was found to be stable in the gap.", "Counting from the valence-band top, the study from r²SCAN+rVV10's energies, in the same gap, has (+1/0) shallow, about 0.041 eV from the conduction-band bottom by a hydrogen-like model.", "At a charge of +1, it has 1 Au at 2.41 Å and 4 K at 3.19 to 3.25 Å, where P had 1 Au at 2.38 Å and 4 K at 3.19 to 3.26 Å.", "At a charge of −1 the extra electrons spread widely from each of the search's usual starting structures that settled in PBEsol, whose conduction band lies too low. So three distorted starting structures were relaxed again at a k-point where that band lies 0.21 eV higher. The lowest structure that kept those electrons localised gave no such state back at the usual k-point, with its atoms held. A DX centre isn't ruled out.", "The remaining notes are on the crystal's structure and ground state.", "At its size, the gap in r²SCAN+rVV10 is typically 20 to 40% too narrow, by our tests, and can be under half the real one."], "on_the_method": {"known_error": "Twenty donors' levels were 0.13 eV from measured ones on average, but the eight deeper than 0.1 eV were 0.3 off and the worst 1.2."}}, "run_times": {"this_property": ["Our DFT code, r²SCAN single point, 2 runs (16 atoms): 14 s (32 k-points) and 22 s (98 k-points) on 4 vCPUs (AMD EPYC).", "Our DFT code, r²SCAN single point with band energies (16 atoms, 72 k-points, bands at 47 k-points): 10 s on 16 vCPUs (AMD EPYC).", "Our DFT code, r²SCAN single point with band energies (16 atoms, 72 k-points, bands at 8 k-points): 22 s on 4 vCPUs (AMD EPYC).", "Our DFT code, HSE06 single point with band energies (16 atoms, 50 k-points, bands at 1 k-point): 73 s on 32 vCPUs (AMD EPYC).", "Our DFT code, r²SCAN single point with band energies (16 atoms, 54 k-points, bands at 4 k-points): 12 s on 4 vCPUs (AMD EPYC).", "Our DFT code, r²SCAN DFPT Γ-point phonons, permittivity and Born charges with their ground state (16 atoms, 72 k-points, further k-points of its own for the field's response): 91 s on 16 vCPUs (AMD EPYC).", "Our DFT code, r²SCAN DFPT Γ-point phonons with their ground state (16 atoms, 243 k-points): 1.7 min on 16 vCPUs (AMD EPYC).", "pydefect, finite-size charge corrections, 25 runs: 2 to 4 s each on 4 vCPUs, summing to 62 s.", "Its runs, timed or not, include those on the perfect crystal, and the semilocal search for the defect's structures."]}}